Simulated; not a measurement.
{"formula": "YbMnCoGe2", "space_group": "I-4m2", "property": "relaxed structure and formation energy", "method": {"name": "r²SCAN", "program": "dft", "known_error": "On magnetic metals in our tests, it missed measured formation enthalpies by 0.08 eV per atom and volumes by 2% on average. Its competing phases and elements may have used any of our builds. Put on one zero, their energies agreed within 0.13 meV per atom in nine of ten, but about one magnetic run in fifty ended in another state."}, "notes": ["A learned potential took the relaxation's first steps, and DFT finished it. No distortion of lower symmetry was looked for, except any that an order of spins or orbitals brings, so the crystal may be unstable against one.", "The values with spin–orbit coupling rest on a further run, with no atom moved and the spins started along c. All the others leave it out.", "The hull is built from a list of measured and predicted phases of these elements, in the same method. Most of those were relaxed by a learned potential and then loosely by DFT, which in a few left the potential's cell as it was.", "In our tests the cohesive energies of 22 transition metals missed by 0.4 eV per atom on average, and a compound carries its elements' errors in proportion.", "The states at the Fermi level are averaged over about 0.1 eV.", "Our list of phases has no other structure of this formula, so none was compared.", "r²SCAN binds trivalent Yb too weakly, by about 0.6 eV for each Yb atom beyond its usual error, and divalent YbCl₂ by 0.4, in our tests against measurement. It also puts Yb's filled 4f levels too high, which narrows the gap of a compound of divalent Yb or closes it. r²SCAN puts the magnetic metals Cr, Fe and Co too low in energy beside many of their compounds, so one that has been made can seem unstable, most of all where that element is among its competing phases. In our tests, the formation energies of CoSb, Co₂P, Zr₂Co, HfCo₂, FeGe, FeSi and Cr₃Si lay about 0.1 to 0.2 eV per atom above measured ones, but those of Pt's alloys with Cr or Fe (CrPt₃, FePt, FePt₃ and Fe₃Pt) lay about as far below.", "r²SCAN can give a metal moments that are too large, or that the real one lacks, and can choose the wrong order."], "caution": "Some of these results are doubtful; see the notes after them.", "structure": {"cell": {"a": 3.999, "c": 10.463}, "sites": [["Yb", "2a", 0, 0, 0], ["Mn", "2c", 0, 0.5, 0.25], ["Co", "2d", 0, 0.5, 0.75], ["Ge", "4e", 0, 0, 0.3789]], "relaxed_in": "r²SCAN", "before_relaxation": {"source": "a calculated one from the Open Quantum Materials Database", "space_group": "I-4m2", "cell": {"a": 3.954, "c": 10.581}, "sites": [["Yb", "2a", 0, 0, 0], ["Mn", "2c", 0, 0.5, 0.25], ["Co", "2d", 0, 0.5, 0.75], ["Ge", "4e", 0, 0, 0.3768]]}}, "values": {"formation_energy_eV_per_atom": -0.489, "energy_above_hull_meV_per_atom": 24, "cohesive_energy_eV_per_atom": 4.04, "band_gap_eV": 0.0, "states_at_fermi_level_per_eV_per_atom": 0.67, "unenhanced_sommerfeld_coefficient_mJ_per_K2_per_mol_of_atoms": 1.57, "density_g_per_cm3": 8.58, "volume_Å3_per_atom": 16.73, "magnetic_order": "ferrimagnetic", "kind_of_order_is_decided_in_this_method": true, "net_moment_μB_per_formula_unit": 2.3, "formation_energy_with_spin_orbit_eV_per_atom": -0.497, "band_gap_with_spin_orbit_eV": 0.0, "states_at_fermi_level_with_spin_orbit_per_eV_per_atom": 1.29, "dimensions_of_bonding": 3, "is_polar": false, "nearest_neighbours_Å": {"Co–Ge": 2.41, "Mn–Ge": 2.41, "Yb–Ge": 3.1}, "neighbours": {"Yb": "8 Ge at 3.10 Å, 4 Mn at 3.29 Å and 4 Co at 3.29 Å", "Mn": "4 Ge at 2.41 Å, 4 Co at 2.83 Å and 4 Yb at 3.29 Å", "Co": "4 Ge at 2.41 Å, 4 Mn at 2.83 Å and 4 Yb at 3.29 Å", "Ge": "2 Mn at 2.41 Å, 2 Co at 2.41 Å, 1 Ge at 2.54 Å and 4 Yb at 3.10 Å"}, "shortest_distances_of_other_pairs_Å": {"Yb–Yb": 4.0, "Mn–Mn": 4.0, "Co–Co": 4.0}, "lowest_mixture_of_other_formulas": [{"formula": "YbCo2Ge2", "space_group": "I4/mmm", "share_of_atoms": 0.5, "formation_energy_eV_per_atom": -0.473, "structure_is_from": "the Materials Project"}, {"formula": "YbMn2Ge2", "space_group": "I4/mmm", "share_of_atoms": 0.5, "formation_energy_eV_per_atom": -0.552, "structure_is_from": "the Materials Project"}], "energy_above_that_mixture_meV_per_atom": 24}, "notes_on_the_results": {"notes": ["The formation energy is relative to fcc Yb, antiferromagnetic δ-Mn (lower in r²SCAN than its usual form), ferromagnetic fcc Co (lower in r²SCAN than its usual form) and diamond Ge.", "Spin–orbit coupling's change in the states at the Fermi level is so large that it may come from a sharp peak in the density of states, and is then unreliable."]}, "run_times": {"relaxation_and_ground_state": ["The learned potential PET-OMat, first guess at the structure, which DFT may not use (5 atoms): 15 s on 4 vCPUs (AMD EPYC).", "r²SCAN single point (5 atoms, 128 k-points, spin-polarised): 72 s on 4 vCPUs (Intel Xeon).", "r²SCAN relaxation (5 atoms, 512 k-points, spin-polarised, 6 steps): 60 s on 4 vCPUs (Intel Xeon).", "r²SCAN relaxation, 3 runs (spin-polarised): from 38 s (10 atoms, 256 k-points, 7 steps) to 92 s (20 atoms, 120 k-points, 7 steps) on 16 vCPUs (Intel Xeon), summing to 2.9 min.", "r²SCAN single point, 11 runs (spin-polarised): from 16 s (5 atoms, 400 k-points, light settings) to 54 s (5 atoms, 1,200 k-points) on 4 vCPUs (Intel Xeon), summing to 6.0 min.", "r²SCAN single point, 7 runs (spin-polarised): from 13 s (10 atoms, 288 k-points, light settings) to 2.6 min (20 atoms, 100 k-points, light settings) on 16 vCPUs, summing to 6.6 min.", "r²SCAN single point with band energies (5 atoms, 1,200 k-points, bands at 284 k-points, spin-polarised): 11 s on 16 vCPUs (AMD EPYC).", "r²SCAN single point with density of states (5 atoms, 243 k-points, 1,944-point k-mesh for the density of states, spin-polarised): 39 s on 4 vCPUs (Intel Xeon).", "r²SCAN+SOC single point with density of states (5 atoms, 243 k-points, 1,944-point k-mesh for the density of states): 13 s on 16 vCPUs (AMD EPYC).", "Together these used 3.2 vCPU-hours."]}}